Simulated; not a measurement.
{"formula": "Co2O(AsO4)", "space_group": "Pnnm", "property": "orbital make-up of the electronic states", "method": {"name": "r²SCAN+U (U = 2.3 eV on Co), with Löwdin's projections of the states", "program": "our DFT code", "known_error": "In our tests on eleven compounds of Cr to Ni, VASP's U, which acts on other orbitals than our DFT code's, gave the d states 1 to 9 points more of the valence edge, in one made the lowest empty state another band's, and moved the d states' centre up by up to 0.4 eV and the anion's p down by up to 0.6 in the five where those were compared, while another choice of orbitals often changes a share by 10 to 60% of itself."}, "notes": ["Our DFT code projects the states on free atoms' orbitals, made orthogonal by Löwdin's method, and our own script averages over energy, so counts and shares are approximate.", "A shell's centre is the mean energy of the middle 80% of its filled states, over all its element's atoms, and its marks are the means around their 10% and 90% points. Its count includes its share of the bonds, so a formally empty shell has one too.", "What a shell has below the lowest energy that is counted, as in the 2s bands of N, O and F, is left out, so its count can be short.", "Energies are from the valence-band top, and states are counted down to −12 eV, or −17 for As 4s. A shell may have gaps between its marks, so its centre is a mean and needn't be a level. Weight in a distant band can pull a mark far out, and the centre too.", "The U lowers the filled states of the shell that it acts on and raises the empty ones, so these figures depend on its size.", "The shares of the highest filled and the lowest empty state are means over any states that are degenerate with them. Those within 0.3 eV can differ, since a flatter band nearby can outweigh that state.", "The rest of the states lies in shells that aren't named, such as most elements' outer s, or in no orbital, as between the atoms. Most metals' empty p shells aren't projected on, so their neighbours' counts and shares take in part of that weight.", "The remaining notes are on the crystal's structure and ground state.", "In our tests on oxides, the gap in r²SCAN with a U missed measured ones by 0.5 eV on average, and was about as often too wide as too narrow.", "r²SCAN+U can choose the wrong magnetic order, or give one to a crystal that really has none."], "caution": "The crystal's structure or ground state is in some doubt; see the notes after the results.", "structure": {"cell": {"a": 8.436, "b": 8.375, "c": 5.833}, "sites": [["Co", "4e", 0, 0, 0.2455], ["Co", "4g", 0.1205, 0.3474, 0], ["As", "4g", 0.245, 0.7414, 0], ["O", "4g", 0.0692, 0.1258, 0], ["O", "4g", 0.1065, 0.5965, 0], ["O", "4g", 0.4224, 0.6376, 0], ["O", "8h", 0.2312, 0.8574, 0.2356]], "relaxed_in": "r²SCAN+U (U = 2.3 eV on Co)", "starting_structure": "a calculated one from the Materials Project"}, "values": {"filled_shells": {"Co 3d": {"electrons_per_atom": 7.1, "centre_eV": -3.37, "lower_mark_eV": -6.1, "upper_mark_eV": -0.9}, "As 4s": {"electrons_per_atom": 0.5, "centre_eV": -10.05, "lower_mark_eV": -10.4, "upper_mark_eV": -7.2}, "As 4p": {"electrons_per_atom": 1.2, "centre_eV": -6.21, "lower_mark_eV": -7.5, "upper_mark_eV": -3.3}, "O 2p": {"electrons_per_atom": 5.0, "centre_eV": -4.02, "lower_mark_eV": -7.2, "upper_mark_eV": -1.5}}, "shares_within_0.3_eV_of_the_valence_band_top_percent": {"O 2p": 50, "Co 3d": 46, "the rest": 3}, "shares_within_0.3_eV_of_the_conduction_band_bottom_percent": {"O 2p": 52, "Co 3d": 42, "As 4s": 1, "As 4p": 1, "the rest": 5}, "shares_of_the_highest_filled_state_percent": {"O 2p": 56, "Co 3d": 40, "the rest": 4}, "shares_of_the_lowest_empty_state_percent": {"O 2p": 48, "Co 3d": 44, "As 4s": 1, "As 4p": 1, "the rest": 6}}, "ground_state": {"method": "r²SCAN+U", "program": "our DFT code", "energy_above_hull_meV_per_atom": 68, "magnetic_order": "antiferromagnetic"}, "notes_on_the_results": {"notes": ["The remaining notes are on the crystal's structure and ground state.", "The electrons with a U may settle in several states, and this is the lowest that a search found in this cell."]}, "run_times": {"this_property": ["Our DFT code, r²SCAN+U single point with density of states (32 atoms, 80 k-points, 490-point k-mesh for the density of states, spin-polarised): 6.0 min on 16 vCPUs (AMD EPYC)."]}}